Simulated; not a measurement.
{"formula": "Cs2KU2O7", "space_group": "Cmcm", "property": "refractive index and optical absorption", "method": {"name": "r²SCAN+U by independent particles, moved to HSE06's gap, without excitons, local fields, phonons or spin–orbit coupling", "program": "dft", "known_error": "We have no test on magnets, and in our tests on 54 other crystals with direct gaps over 1.2 eV, it missed the refractive index measured below the gap by 3% on average."}, "notes": ["In a magnet one shift for all transitions is crude, and those within an ion's own shell, which colour many such crystals, are missing. With uranium, spin–orbit coupling could lower the edge by anything from almost nothing to about 1.2 eV, and no value from this spectrum is corrected for that. If p, d or f levels of uranium form a band edge, spin–orbit coupling mixes them, which can brighten a weak or forbidden transition, though not one that parity forbids, and can shrink the spread between polarisations. r²SCAN+U misplaces the f levels of uranium, so the transitions from or to them are unreliable.", "Spin–orbit coupling, which is left out, splits a partly filled f shell, and may change the gap and this spectrum markedly.", "The onsets share the error of HSE06's gap. We have no test on such magnets, and in our tests on four magnetic dioxides of actinides HSE06 missed the measured gap by 0.3 eV on average.", "Coordinates of k are in the reciprocal axes of the conventional cell.", "The remaining notes are on the crystal's structure and ground state.", "The ground state's moments on uranium are the spins alone, without the orbital moments that spin–orbit coupling brings. The real moments on uranium, and their order, may be quite different, or they may vanish.", "In our tests on UO₂, CeO₂ and CeF₃, the gap in r²SCAN+U was about 1 to 3 eV too narrow (against the measured gaps in Chen and Kaltsoyannis, J. Phys. Chem. C 126, 11426, 2022; Lukens et al., Chemical Science, 2023; and Itoh et al., Journal of Luminescence, 2009).", "With spin–orbit coupling a gap in r²SCAN+U is usually too narrow, so it needn't be nearer the real one than the gap without.", "r²SCAN+U can choose the wrong magnetic order, or give one to a crystal that really has none.", "With a U, an order of the f orbitals can distort a crystal far more than it really does."], "structure": {"cell": {"a": 6.147, "b": 23.745, "c": 6.147}, "sites": [["Cs", "4c", 0, 0.0582, 0.25], ["Cs", "4c", 0, 0.4414, 0.25], ["K", "4c", 0, 0.25, 0.25], ["U", "4c", 0, 0.6607, 0.25], ["U", "4c", 0, 0.8406, 0.25], ["O", "4c", 0, 0.5786, 0.25], ["O", "4c", 0, 0.7482, 0.25], ["O", "4c", 0, 0.9237, 0.25], ["O", "16h", 0.2454, 0.3378, 0.5043]], "relaxed_in": "r²SCAN+U (U = 1 eV on uranium)", "starting_structure": "a calculated one from the Alexandria database"}, "values": {"refractive_index_at_long_wavelengths": 1.95, "electronic_permittivity": 3.82, "refractive_index_at_589_nm": 2.0, "refractive_index_at_589_nm_by_polarisation": {"along a": 2.0, "along b": 2.02, "along c": 2.0}, "birefringence_at_long_wavelengths": 0.029, "birefringence_at_589_nm": 0.023, "abbe_number": 26, "onset_of_direct_absorption_at_1_per_μm_eV": 4.35, "onset_above_band_gap_eV": 1.51, "onset_of_direct_absorption_at_10_per_μm_eV": 4.61, "direct_absorption_at_589_nm_per_μm": 0, "efficiency_of_an_ideal_solar_cell_0.5_μm_thick_by_direct_absorption_percent": 0.3}, "ground_state": {"method": "r²SCAN+U", "program": "dft", "energy_above_hull_meV_per_atom": 28, "magnetic_order": "ferromagnetic"}, "notes_on_the_results": {"notes": ["Every transition is moved up by 1.41 eV, which makes the least direct gap 2.86 eV, as in HSE06. That is also its band gap, to within 0.02 eV.", "The transition across r²SCAN+U's least direct gap, at the zone-boundary point k = (0.5, 0.5, 0), is forbidden or nearly so: its Kane energy 2|p|²/m is under 0.01 eV. The first transition at that point whose mean Kane energy is 1 eV or more lies 2.47 eV higher.", "Direct absorption that is under 1 per μm, but can still matter in a thick piece, begins at the least direct gap of 2.86 eV.", "Some polarisation reaches 1 per μm at 4.29 eV, and at 4.67 eV all of them do, a spread of 0.38 eV. By axis, it is first reached at 4.29 eV along a, 4.67 eV along b and 4.30 eV along c.", "Up to 10 eV, the mean ε₂, smoothed by 0.1 eV, has peaks of 2.9 at 4.8 eV, 2.7 at 5.6 eV, 3.9 at 7.1 eV and 3.9 at 8.1 eV.", "Sunlight (AM1.5G) offers 2.8 mA/cm² above the band gap of 2.84 eV, of which a film 500 nm thick on a mirror, with no reflection at its front, absorbs 0.1. With only the radiative loss of a perfect absorber with that gap, a film's efficiency would be 0.3%.", "The remaining notes are on the crystal's structure and ground state.", "The crystal's structure is within 0.1 Å of space group I4/mmm.", "The crystal's relaxation began in space group I4/mmm with 12 atoms in the primitive cell, and didn't keep that symmetry."]}, "run_times": {"this_property": ["HSE06 single point with band energies, 2 runs (24 atoms, 20 k-points, bands at 10 k-points, spin-polarised): 9.9 to 13 min each on 16 vCPUs (Intel Xeon).", "PBEsol+U single point, 2 runs (24 atoms, 9 k-points, spin-polarised): 15 to 18 s each on 4 vCPUs (AMD EPYC).", "PBEsol+U search for the lowest filling of the orbitals (24 atoms, 9 k-points, spin-polarised, light settings): 2.3 min on 4 vCPUs (AMD EPYC).", "r²SCAN+U single point with independent-particle optics, 2 runs (24 atoms, 100 k-points, spin-polarised): 97 s (1 k-point for the optics, 81 empty bands) and 34 min (136 empty bands, k·p interpolation between the k-points) on 16 vCPUs (Intel Xeon).", "Together these used 16 vCPU-hours."]}}